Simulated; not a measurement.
{"formula": "Ta4GaC3", "space_group": "P6_3/mmc", "property": "surface energy and work function", "of": {"face": "(1 0 -1 1)", "terminations": ["Ta, with C (out of TaC) at 1.03 Å, Ga (out of TaGa) at 1.55 Å, Ta (out of TaGa) at 2.08 Å, Ta at 2.21 Å, Ta at 2.70 Å, C at 2.97 Å, C at 3.13 Å, TaC at 3.73 Å, TaGa at 4.22 Å, C at 4.48 Å, Ta (out of TaGa) at 4.78 Å and Ta at 4.91 Å beneath it as cut", "Ga (out of TaGa), with Ta at 0.65 Å, Ta at 1.15 Å, C at 1.42 Å, TaC at 2.18 Å, Ga (out of TaGa) at 2.70 Å, C at 2.93 Å, Ta (out of TaGa) at 3.22 Å, Ta at 3.35 Å, Ta (out of TaC) at 3.67 Å, Ta at 3.84 Å, C at 4.12 Å, C at 4.27 Å, C at 4.43 Å and TaC at 4.88 Å beneath it as cut"]}, "method": {"name": "r²SCAN on a slab", "program": "dft", "known_error": "In our r²SCAN tests, work functions were 0.2 eV too low on average and up to 0.7 (37 faces of 16 crystals), and five elements' mean surface energies within 21% of measurement; compounds' are untested."}, "notes": ["The surface stress is rough: in our test on one face of a metal, it went from 0.8 to 1.9 N/m with the mesh and the thickness.", "The cut isn't flat, but goes round some atoms.", "The cut breaks 37.2 Ta–Ta (3.05 to 3.23 Å), 16.0 Ta–C (2.17 to 2.25 Å), 6.7 Ta–Ga (2.82 Å) and 5.3 Ga–Ga (3.14 Å) bonds per nm², for the two new faces together.", "The slab's two sides differ, so its energy and stress are their means, and any pair of numbers is in the order of the terminations.", "The slab is bare and stoichiometric. A learned potential (PET-OMat) chose its cut and starting positions, from which r²SCAN relaxed it, with its middle held. A reconstruction may have been missed, and no other thickness was tried.", "The values leave out spin–orbit coupling."], "structure": {"cell": {"a": 3.137, "c": 23.811}, "sites": [["Ta", "4e", 0, 0, 0.159], ["Ta", "4f", "1/3", "2/3", 0.0561], ["Ga", "2c", "1/3", "2/3", 0.25], ["C", "2a", 0, 0, 0], ["C", "4f", "1/3", "2/3", 0.6092]], "relaxed_in": "r²SCAN", "starting_structure": "a calculated one, made by putting other elements into a structure from the Materials Project or the Crystallography Open Database and relaxing it with the learned potential PET-OMat", "slab": {"atoms": 64, "thickness_A": 10.8, "surface_cell": {"a": 3.14, "b": 24.02, "gamma": 86.3}}}, "values": {"mean_surface_energy_J_per_m2": 2.42, "work_function_eV": [3.7, 3.8], "mean_tensile_surface_stress_averaged_over_directions_N_per_m": 3.5, "outer_atoms_move_out_from_slab_middle_A": [{"Ta": -0.28}, {"Ga": -0.14}]}, "ground_state": {"method": "r²SCAN", "program": "dft", "energy_above_hull_meV_per_atom": 0, "magnetic_order": "none"}, "run_times": {"this_property": ["The learned potential PET-OMat, first guess at the structure, which DFT may not use (16 atoms): 15 s on 4 vCPUs (AMD EPYC).", "The learned potential PET-OMat, screening and relaxations of candidate slabs, 4 runs: from 29 s (at most 112 atoms, 1 face) to 2.2 min (at most 112 atoms, 12 faces) on 16 vCPUs, summing to 5.1 min.", "r²SCAN relaxation in a fixed cell, 3 runs (cell with vacuum): from 13 s (16 atoms, 144 k-points, 5 steps) to 3.9 min (64 atoms, 24 k-points, 7 steps) on 16 vCPUs (AMD EPYC), summing to 5.4 min.", "r²SCAN single point, 6 runs: from 9 s (16 atoms, 972 k-points) to 4.2 min (64 atoms, 54 k-points, cell with vacuum) on 16 vCPUs (AMD EPYC), summing to 7.1 min.", "Together these used 4.7 vCPU-hours.", "These runs were for 3 cuts of its faces together."]}}